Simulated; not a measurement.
{"material": "amorphous Sb₃₆Ge₂₂S₄₂", "nominal_atomic_percent": {"Ge": 22.0, "S": 42.0, "Sb": 36.0}, "how_its_cells_were_made": "A learned potential (a NEP) cooled 6 melts of about 100 atoms (starting temperature 1200 K) at 0.7 K/ps, under 0.3 GPa, and another, PET-MAD, annealed them. VASP, in r²SCAN+rVV10 without spin, then relaxed each glass's atoms and volume at 0 K. The melts were cooled under a load, which was chosen to bring six trial glasses near their measured densities. So fast a quench leaves more disorder than a real glass has, and the composition may really crystallise or unmix.", "cell": "Number 2 of 6. One cell's values scatter about the glass's.", "atoms_in_the_cell": {"Ge": 22, "S": 42, "Sb": 36}, "structure": {"method": "A learned potential's quench, last relaxed in r²SCAN+rVV10 by our DFT code.", "cubic_cell_side_angstrom": 14.025, "positions_angstrom": {"Ge": [[13.75, 8.39, 2.96], [3.42, 1.71, 6.76], [5.61, 7.87, 4.74], [7.05, 0.2, 8.78], [6.82, 7.56, 0.81], [2.4, 9.54, 5.0], [10.4, 0.15, 3.91], [12.47, 7.86, 10.57], [8.93, 4.13, 4.75], [12.3, 5.52, 4.5], [0.34, 11.21, 1.46], [8.28, 1.91, 12.75], [1.75, 6.62, 9.88], [3.81, 3.88, 3.38], [0.92, 3.31, 4.99], [6.45, 3.24, 1.4], [7.74, 13.62, 13.55], [10.26, 5.24, 10.45], [9.94, 6.96, 12.37], [10.12, 1.33, 11.22], [7.6, 7.98, 3.21], [9.04, 6.73, 4.98]], "S": [[0.6, 4.77, 10.37], [12.45, 10.4, 0.22], [5.58, 6.32, 10.09], [7.12, 12.13, 7.99], [11.45, 6.6, 9.02], [11.23, 7.38, 5.11], [7.6, 10.21, 2.9], [4.08, 1.64, 3.47], [8.16, 9.74, 10.31], [9.46, 0.98, 2.11], [13.38, 4.42, 6.16], [12.14, 12.84, 7.26], [9.16, 0.53, 5.7], [10.92, 4.11, 3.5], [7.11, 9.47, 13.66], [1.13, 1.35, 6.06], [0.4, 8.38, 9.44], [12.35, 1.12, 4.47], [6.63, 12.53, 11.94], [3.98, 13.26, 6.91], [13.98, 6.15, 3.14], [2.84, 4.48, 5.27], [3.38, 7.65, 4.45], [2.47, 4.41, 1.67], [1.32, 9.01, 1.58], [3.03, 1.96, 9.11], [1.64, 11.92, 13.68], [2.61, 6.04, 7.92], [6.28, 13.45, 1.29], [2.77, 9.9, 7.16], [4.57, 7.78, 1.0], [6.47, 1.67, 7.2], [5.81, 4.78, 3.01], [6.11, 9.58, 6.19], [11.06, 12.07, 3.71], [9.78, 9.9, 6.89], [5.87, 6.2, 6.33], [9.26, 0.9, 9.12], [0.17, 9.31, 4.99], [9.96, 3.93, 6.89], [11.7, 10.02, 10.58], [3.02, 11.29, 3.74]], "Sb": [[5.91, 3.67, 8.66], [4.39, 3.42, 13.61], [8.46, 5.04, 8.44], [12.13, 3.56, 13.24], [7.5, 11.34, 5.11], [11.43, 6.58, 0.57], [0.57, 2.95, 2.28], [3.48, 0.62, 13.65], [2.34, 12.37, 10.06], [4.82, 12.71, 4.58], [11.63, 13.3, 11.92], [0.7, 4.84, 12.83], [7.05, 1.1, 2.93], [3.74, 6.8, 11.73], [11.35, 9.13, 2.02], [13.1, 12.77, 4.99], [6.17, 2.67, 11.4], [7.52, 5.86, 12.91], [8.86, 3.91, 0.45], [5.16, 0.09, 10.7], [2.22, 0.55, 2.25], [0.9, 0.81, 9.66], [8.18, 8.0, 7.25], [13.59, 7.56, 13.01], [1.21, 1.74, 12.35], [4.74, 10.08, 0.1], [1.1, 10.36, 11.78], [10.0, 12.24, 14.01], [9.37, 11.32, 8.86], [11.89, 3.1, 10.43], [11.12, 1.16, 7.1], [13.04, 0.81, 13.88], [9.78, 9.74, 12.16], [3.9, 9.62, 11.34], [4.58, 7.45, 8.12], [1.76, 12.1, 7.29]]}}, "density": {"method": "The volume that VASP's r²SCAN+rVV10 gave after the learned potential's quench.", "known_error": "It was about 4% under the measured density in 32 chalcogenide glasses and films.", "g_per_cm3": 4.41}, "thermal_conductivity": {"method": "Calculated by the harmonic theory of Allen and Feldman, in r²SCAN+rVV10 without spin, by our plane-wave PAW DFT code. That relaxed the cell's atoms again at its volume, to 0.003 eV/Å, and found its force constants by perturbation theory, at 300 eV and Γ. They were interpolated to 4×4×4 wavevectors. The long-ranged forces of the Born charges are left out in this cell, where the filled and empty levels at that k-point, which may be a defect's, lie within 0.5 eV, and the levels there are smeared by 0.05 eV. A mode's diffusivity sums its couplings to the others by the heat flux, and we gave that sum's delta function a Gaussian's standard deviation of 0.47 meV, which is four spacings of the lower half of the modes. The modes have Bose–Einstein statistics, and the structure is frozen at every temperature. Anharmonicity, the long free paths of sound waves, any electrons' heat and a film's interfaces are left out.", "known_error": "It usually reads low, and it failed its check on changes. For about 35 chalcogenide glasses and films at room temperature, it gave a median of about 0.75 of the measured value, and 0.6 to 1.15 for eight in ten. Most bulk selenides read about 0.7, as did Ge₂Sb₂Te₅, the best-measured film, while one laboratory's films and two Te-rich glasses mostly read high. It followed the changes among bulk Ge–Ga–Se glasses, but among like tellurides it did worse than assuming none. Other temperatures are unchecked, and many such glasses soften or crystallise below 600 K.", "at_300_k_w_per_m_k": 0.169, "along_x_y_and_z_at_300_k_w_per_m_k": [0.18, 0.176, 0.151], "by_temperature_w_per_m_k": {"100 K": 0.15, "150 K": 0.16, "200 K": 0.165, "250 K": 0.168, "300 K": 0.169, "400 K": 0.171, "500 K": 0.171, "600 K": 0.172}}, "run_times": ["r²SCAN+rVV10 relaxation, perturbation theory and Allen–Feldman sums in our DFT code (100 atoms): 629 s on 16 vCPUs (AMD EPYC)."]}